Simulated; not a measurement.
{"series": "Exchange of hydroxide, oxide or water for C₄H₆O₅, to give M(VI) with 1 × L-malate, at a net charge of −1", "what_changes": "the element M", "about": "These values are gathered from the members' own records, and the series may have further members that aren't given here. A pair of members is compared in the methods that have both. The methods disagree on it if two put it in opposite orders, each by more than any stated margin, and it's otherwise too close to tell if one is within that margin. Signs are counted likewise. A percentage is null where the mean size is within the margin. Agreement between methods doesn't show that they're right.", "quantities": [{"quantity": "log₁₀ K of exchange, with 12 outer waters", "methods_and_checks": ["Single points in def2-TZVPD and SMD water, with any CCSD(T) in a local approximation (DLPNO) and near its basis limit, on B3LYP-D4's structures and vibrations of the lowest forms that a learned potential proposed, at 25 °C. Any CCSD(T) has ωB97M-V's outer waters. All methods share their arrangements, which scatter by about 6 kJ/mol a solute, so small differences between members may be chance. We found too few measured constants of this sort to check it. As a rough guide, this is the check of our binding constants. Against 553 binding constants that were measured, or follow from measured constants, ωB97M-V's values with 12 outer waters were 2.5 powers of ten off on average (50% of their mean size), with a mean error of +1.8.", "The local approximation can err more for a metal's oxo ions than for other species. On seven such reactions it was within 0.04 eV of canonical CCSD(T) for four, and off by 1.0, 2.2 and 2.3 powers of ten for the rest, the last being for HMnO₄'s pKa with no outer waters, which it puts at −2.0 against the canonical −4.3 (about 50% off)."], "members": [{"member": "Mo", "note": "[MoO₃(OH)]⁻ + C₄H₆O₅ ⇌ [MoO₂(C₄H₄O₅)(OH)(H₂O)]⁻.", "ωB97M-V": 3.4, "PBE0-D3(BJ)": 0.7, "r²SCAN-D4": 2.4, "CCSD(T)": 3.0}, {"member": "W", "note": "[WO₃(OH)]⁻ + C₄H₆O₅ ⇌ [WO₂(C₄H₄O₅)(OH)]⁻ + H₂O.", "ωB97M-V": 10.0, "PBE0-D3(BJ)": 8.1, "r²SCAN-D4": 9.6, "CCSD(T)": 9.0}], "agreement": {"margin": 0.5, "all methods": {"on_each_member's_sign": {"agree": 2, "disagree": 0}, "on_each_pair's_order": {"agree": 1, "disagree": 0}}, "PBE0-D3(BJ) against ωB97M-V": {"on_each_member's_sign": {"agree": 2, "disagree": 0}, "on_each_pair's_order": {"agree": 1, "disagree": 0}, "mean_difference": -2.3, "mean_absolute_difference_as_percent_of_the_mean_size": 34.3, "mean_absolute_difference_in_changes_between_members_as_percent_of_their_mean_size": 12.1}, "r²SCAN-D4 against ωB97M-V": {"on_each_member's_sign": {"agree": 2, "disagree": 0}, "on_each_pair's_order": {"agree": 1, "disagree": 0}, "mean_difference": -0.7, "mean_absolute_difference_as_percent_of_the_mean_size": 10.4, "mean_absolute_difference_in_changes_between_members_as_percent_of_their_mean_size": 9.1}, "CCSD(T) against ωB97M-V": {"on_each_member's_sign": {"agree": 2, "disagree": 0}, "on_each_pair's_order": {"agree": 1, "disagree": 0}, "mean_difference": -0.7, "mean_absolute_difference_as_percent_of_the_mean_size": 10.4, "mean_absolute_difference_in_changes_between_members_as_percent_of_their_mean_size": 9.1}}}, {"quantity": "log₁₀ K of exchange, with no outer waters", "methods_and_checks": ["Single points in def2-TZVPD and SMD water, with any CCSD(T) in a local approximation (DLPNO) and near its basis limit, on B3LYP-D4's structures and vibrations of the lowest forms that a learned potential proposed, at 25 °C. Each species' form was chosen by ωB97M-V, allowing for outer waters, and so needn't be its lowest without them, or in another method. We found too few measured constants of this sort to check it. As a rough guide, this is the check of our binding constants. Against 553 binding constants that were measured, or follow from measured constants, ωB97M-V's values with no outer waters were 9.3 powers of ten off on average (185% of their mean size), with a mean error of +9.3.", "The local approximation can err more for a metal's oxo ions than for other species. On seven such reactions it was within 0.04 eV of canonical CCSD(T) for four, and off by 1.0, 2.2 and 2.3 powers of ten for the rest, the last being for HMnO₄'s pKa with no outer waters, which it puts at −2.0 against the canonical −4.3 (about 50% off)."], "members": [{"member": "Mo", "note": "[MoO₃(OH)]⁻ + C₄H₆O₅ ⇌ [MoO₂(C₄H₄O₅)(OH)(H₂O)]⁻.", "ωB97M-V": 2.6, "PBE0-D3(BJ)": 1.9, "r²SCAN-D4": 4.0, "LC-ωPBE-D3(BJ)": 2.6, "CCSD(T)": 2.2}, {"member": "W", "note": "[WO₃(OH)]⁻ + C₄H₆O₅ ⇌ [WO₂(C₄H₄O₅)(OH)]⁻ + H₂O.", "ωB97M-V": 7.7, "PBE0-D3(BJ)": 6.8, "r²SCAN-D4": 8.1, "LC-ωPBE-D3(BJ)": 8.5, "CCSD(T)": 6.7}], "agreement": {"margin": 0.5, "all methods": {"on_each_member's_sign": {"agree": 2, "disagree": 0}, "on_each_pair's_order": {"agree": 1, "disagree": 0}}, "PBE0-D3(BJ) against ωB97M-V": {"on_each_member's_sign": {"agree": 2, "disagree": 0}, "on_each_pair's_order": {"agree": 1, "disagree": 0}, "mean_difference": -0.8, "mean_absolute_difference_as_percent_of_the_mean_size": 15.5, "mean_absolute_difference_in_changes_between_members_as_percent_of_their_mean_size": 3.9}, "r²SCAN-D4 against ωB97M-V": {"on_each_member's_sign": {"agree": 2, "disagree": 0}, "on_each_pair's_order": {"agree": 1, "disagree": 0}, "mean_difference": 0.9, "mean_absolute_difference_as_percent_of_the_mean_size": 17.5, "mean_absolute_difference_in_changes_between_members_as_percent_of_their_mean_size": 19.6}, "LC-ωPBE-D3(BJ) against ωB97M-V": {"on_each_member's_sign": {"agree": 2, "disagree": 0}, "on_each_pair's_order": {"agree": 1, "disagree": 0}, "mean_difference": 0.4, "mean_absolute_difference_as_percent_of_the_mean_size": 7.8, "mean_absolute_difference_in_changes_between_members_as_percent_of_their_mean_size": 15.7}, "CCSD(T) against ωB97M-V": {"on_each_member's_sign": {"agree": 2, "disagree": 0}, "on_each_pair's_order": {"agree": 1, "disagree": 0}, "mean_difference": -0.7, "mean_absolute_difference_as_percent_of_the_mean_size": 13.6, "mean_absolute_difference_in_changes_between_members_as_percent_of_their_mean_size": 11.8}}}, {"quantity": "the product's shortest bond from the centre to that ligand, in Å", "methods_and_checks": ["B3LYP-D4 in C-PCM water, with no outer waters. Each species' form was chosen by ωB97M-V, allowing for outer waters, and so needn't be its lowest without them, or in another method."], "members": [{"member": "Mo", "note": "In [MoO₂(C₄H₄O₅)(OH)(H₂O)]⁻.", "B3LYP-D4": 1.954}, {"member": "W", "note": "In [WO₂(C₄H₄O₅)(OH)]⁻.", "B3LYP-D4": 1.953}]}]}